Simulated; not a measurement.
{"formula": "TiNi2Al3", "space_group": "P4/mmm", "property": "relaxed structure and formation energy", "method": {"name": "r²SCAN", "program": "dft", "known_error": "On alloys and other crystals with few anions or none in our tests, it missed measured formation enthalpies by 0.05 eV per atom and volumes by 1.5% on average. Its competing phases and elements may have used any of our builds. Put on one zero, their energies agreed within 0.13 meV per atom in nine of ten, but about one magnetic run in fifty ended in another state."}, "notes": ["A learned potential took the relaxation's first steps, and DFT finished it. No distortion of lower symmetry was looked for, except any that an order of spins or orbitals brings, so the crystal may be unstable against one.", "The hull is built from a list of measured and predicted phases of these elements, in the same method. Most of those were relaxed by a learned potential and then loosely by DFT, which in a few left the potential's cell as it was.", "In our tests the cohesive energies of 22 transition metals missed by 0.4 eV per atom on average, and a compound carries its elements' errors in proportion.", "The states at the Fermi level are averaged over about 0.1 eV.", "A label such as Al1 counts that element's sites, in the structure's order.", "The formation energy is relative to ω-Ti (lower in r²SCAN than its usual form), ferromagnetic fcc Ni and fcc Al.", "Our list of phases has no other structure of this formula, so none was compared."], "caution": "Some of these results are doubtful; see the notes after them.", "structure": {"cell": {"a": 2.853, "c": 9.694}, "sites": [["Ti", "1a", 0, 0, 0], ["Ni", "2g", 0, 0, 0.3525], ["Al", "1d", 0.5, 0.5, 0.5], ["Al", "2h", 0.5, 0.5, 0.2034]], "relaxed_in": "r²SCAN", "before_relaxation": {"source": "a calculated one from the Alexandria database", "space_group": "P4/mmm", "cell": {"a": 2.904, "c": 9.553}, "sites": [["Ti", "1a", 0, 0, 0], ["Ni", "2g", 0, 0, 0.3514], ["Al", "1d", 0.5, 0.5, 0.5], ["Al", "2h", 0.5, 0.5, 0.2017]]}}, "values": {"formation_energy_eV_per_atom": -0.607, "energy_above_hull_meV_per_atom": 17, "cohesive_energy_eV_per_atom": 4.73, "band_gap_eV": 0.0, "states_at_fermi_level_per_eV_per_atom": 0.47, "unenhanced_sommerfeld_coefficient_mJ_per_K2_per_mol_of_atoms": 1.1, "density_g_per_cm3": 5.18, "volume_Å3_per_atom": 13.15, "magnetic_order": "antiferromagnetic", "kind_of_order_is_decided_in_this_method": false, "net_moment_μB_per_formula_unit": 0.0, "dimensions_of_bonding": 3, "is_polar": false, "nearest_neighbours_Å": {"Ni–Al": 2.47, "Ti–Al": 2.82}, "neighbours": {"Ti": "8 Al at 2.82 Å and 4 Ti at 2.85 Å [cuboctahedron]", "Ni": "8 Al (4 at 2.47 and 4 at 2.48 Å) and 5 Ni (4 at 2.85 and 1 at 2.86 Å)", "Al1": "8 Ni at 2.47 Å and 6 Al (4 at 2.85 and 2 at 2.87 Å)", "Al2": "4 Ni at 2.48 Å, 4 Ti at 2.82 Å and 5 Al (4 at 2.85 and 1 at 2.87 Å)"}, "shortest_distances_of_other_pairs_Å": {"Ti–Ni": 3.42}, "lowest_mixture_of_other_formulas": [{"formula": "Ti6Ni7Al16", "space_group": "Fm-3m", "share_of_atoms": 0.644, "formation_energy_eV_per_atom": -0.604, "structure_is_from": "the Materials Project"}, {"formula": "NiAl", "space_group": "Pm-3m", "share_of_atoms": 0.222, "formation_energy_eV_per_atom": -0.676, "structure_is_from": "the Materials Project"}, {"formula": "Ni2TiAl", "space_group": "Fm-3m", "share_of_atoms": 0.133, "formation_energy_eV_per_atom": -0.636, "structure_is_from": "the Materials Project"}], "energy_above_that_mixture_meV_per_atom": 17}, "notes_on_the_results": {"notes": ["The relaxed crystal is itself among the listed phases, one from Alexandria.", "The magnetic order is undecided, since the lowest states are too close to rank with confidence. Only some starts reach its moments, and DFT often gives such a metal moments that the real one lacks, so this one's may not be real."]}, "run_times": {"relaxation_and_ground_state": ["The learned potential PET-OMat, first guess at the structure, which DFT may not use (6 atoms): 8 s on 4 vCPUs (AMD EPYC).", "r²SCAN single point, 13 runs: from 3 s (6 atoms, 400 k-points, light settings) to 19 s (12 atoms, 200 k-points, spin-polarised, light settings) on 4 vCPUs (AMD EPYC), summing to 2.0 min.", "r²SCAN single point (12 atoms, 576 k-points, spin-polarised): 11 s on 16 vCPUs (AMD EPYC).", "r²SCAN relaxation (6 atoms, 486 k-points, 5 steps): 7 s on 4 vCPUs (AMD EPYC).", "r²SCAN relaxation (12 atoms, 576 k-points, spin-polarised, 4 steps): 12 s on 16 vCPUs (AMD EPYC).", "r²SCAN single point with band energies (12 atoms, 576 k-points, bands at 148 k-points, spin-polarised): 17 s on 16 vCPUs (AMD EPYC).", "Together these used 20 vCPU-minutes."]}}